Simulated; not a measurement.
{"formula": "Sc5Mg4Pt4", "space_group": "I4/m", "property": "optical response and colour of a metal", "method": {"name": "r²SCAN", "program": "dft", "known_error": "In our tests on 21 metals, its reflectance near 633 nm missed the measured one by 4 percentage points in the median, but by 19 to 28 in copper, TiN and AuAl₂, and in an earlier test by 38 in VN."}, "notes": ["The spectrum is that of independent particles, without local fields or spin–orbit coupling. The free electrons' damping isn't calculated, but taken as 0.1 eV. The transitions between bands are smeared by 0.1 eV, and their lifetimes, which would smooth peaks and dips, are left out.", "A reflectance is a flat surface's at normal incidence, and the colour is that of its mirror reflection in daylight. They and ε are means over polarisations. The film is free-standing and has that mean ε, and the sunlight is AM1.5G. The sphere is far smaller than the wavelength, and a value for a range is a mean over photon energy.", "The lowest plasmon is taken as the first energy at which ε₁ rises through zero with an ε₂ under 2, or under 5 if that zero is sharp. The strongest peak of energy loss can lie far higher. Over 8 eV ε₁ often grazes zero, so the plasmon can be many eV wide, and another zero could have counted. Its energy hasn't been tested against measurement."], "values": {"unscreened_plasma_energy_of_free_electrons_eV": 2.72, "least_unscreened_plasma_energy_over_polarisations_eV": 2.47, "polarisation_of_plasmon_and_onset": "along c", "lowest_plasmon_eV": 12.33, "interband_onset_eV": null, "reflectance_percent": {"450 nm": 47, "550 nm": 54, "633 nm": 56, "650 nm": 57}, "permittivity_at_633_nm": {"ε1": -5.1, "ε2": 17}, "interband_ε2": {"0.5 eV": 76, "0.75 eV": 47, "1 eV": 39, "1.25 eV": 27, "1.5 eV": 20, "2 eV": 16, "3 eV": 9.1, "5 eV": 7.9}, "plasmonic_quality_−ε1/ε2_at_633_nm": 0.3, "colour_CIELAB": {"L*": 78, "a*": -1, "b*": 7, "C*": 7}, "sunlight_absorbed_by_an_opaque_piece_percent": 41, "daylight_through_a_10_nm_film_percent": 30, "width_of_hyperbolic_range_eV": 0.0, "absorption_of_a_small_sphere_in_water_um2_per_um3": {"400 to 700 nm": 21, "700 to 1350 nm": 5.9}, "mean_interband_ε2_from_800_to_2500_nm": 39}, "structure": {"cell": {"a": 10.644, "c": 4.448}, "sites": [["Sc", "2a", 0, 0, 0], ["Sc", "8h", 0.303, 0.3751, 0], ["Mg", "8h", 0.1072, 0.5964, 0], ["Pt", "8h", 0.083, 0.2397, 0]], "relaxed_in": "r²SCAN", "starting_structure": "a calculated one from the Alexandria database"}, "ground_state": {"method": "r²SCAN", "program": "dft", "energy_above_hull_meV_per_atom": 20, "magnetic_order": "none"}, "notes_on_the_results": {"notes": ["The free electrons' plasma energy is 2.72 eV (2.5 across c and 3.2 along c). The plasmon is given for light polarised along c, where the crystal conducts best. That polarisation's ε₁ first rises through zero at 1.95 eV, but with an ε₂ of 10 that is too damped to count as a plasmon. The lowest zero that is sharp, or has little loss, is the plasmon at 12.33 eV.", "Up to 8 eV, the mean ε₂ of the transitions between bands has a local peak of 12 at 3.9 eV. For light polarised along c, the ε₂ of the transitions between bands is already over 1 at 0.3 eV, the lowest energy that is looked at, so no onset is given. A clear window, in which it stays under 1 just above the plasmon, is looked for only where the plasmon lies under 5 eV.", "At 633 nm, by axis, ε is −7.8 + 20i across c and 0.16 + 10i along c. Depending on the polarisation, it reflects 62% across c and 43% along c, a contrast of 20 points by the unrounded values.", "The absorption of a small sphere of it in water has no strong, clear peak between 0.5 and 5 eV, but rises to 64 μm² per μm³ by 5 eV. The sphere's plasmon needs ε₁ near −3.5 and a small ε₂.", "From 2.65 eV to 3.24 eV, ε₁ is negative for one polarisation and positive for another, and that is the widest of several such stretches. But to count as hyperbolic it has to be larger in size than ε₂ in both, and no such range is 0.05 eV wide. Within that stretch it comes nearest at 3.02 eV, where ε is −2.6 + 9.6i across c and 2.0 + 7.6i along c."]}, "run_times": {"this_property": ["r²SCAN single point with independent-particle optics (13 atoms, 320 k-points, 80-point k-mesh for the optics, 203 bands, k·p interpolation between the k-points): 28 s on 16 vCPUs (AMD EPYC)."]}}